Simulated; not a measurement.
{"formula": "KHgRhCl6", "space_group": "P-31c", "property": "electric field gradients and quadrupole couplings", "method": {"name": "r²SCAN+rVV10", "program": "dft", "known_error": "These runs use's own PAW data, which differ from the ground state's."}, "notes": ["The gradients are for atoms at rest. Vzz is the tensor's principal value of largest size. A coupling is the size of eQVzz/h, for the isotope's tabulated quadrupole moment Q (Stone, IAEA, INDC(NDS)-0833, 2021).", "Spin–orbit coupling is left out, which can move the gradients at and beside Hg. In our tests it moved some heavy elements' by next to nothing, and Bi's in Bi₂Se₃ by over half.", "We haven't compared a gradient at Hg with measurement, so the known error doesn't cover it.", "The remaining notes are on the crystal's structure and ground state.", "In our tests on compounds of Rh, Ir, Pd, Pt or Au with oxygen or a halogen, the gap in r²SCAN+rVV10 was typically 30 to 50% narrower than HSE06's, which may itself be too wide."], "caution": "Some of these results are doubtful; see the notes after them.", "values": {"sites": {"K": {"Vzz_1e21_V_per_m2": -0.82, "asymmetry": 0.0, "isotope": "39K", "quadrupole_coupling_size_MHz": 1.2, "highest_NQR_line_MHz": 0.598}, "Hg": {"Vzz_1e21_V_per_m2": 8.9, "asymmetry": 0.0, "Vzz_axis": "along c", "isotope": "201Hg", "quadrupole_coupling_size_MHz": 83.3, "highest_NQR_line_MHz": 41.7}, "Rh": {"Vzz_1e21_V_per_m2": 0.37, "asymmetry": 0.0}, "Cl": {"Vzz_1e21_V_per_m2": 16.7, "asymmetry": 0.85, "isotope": "35Cl", "quadrupole_coupling_size_MHz": 33.0, "highest_NQR_line_MHz": 18.4}}}, "structure": {"cell": {"a": 6.609, "c": 12.903}, "sites": [["K", "2b", 0, 0, 0], ["Hg", "2c", "1/3", "2/3", 0.25], ["Rh", "2d", "2/3", "1/3", 0.25], ["Cl", "12i", 0.0392, 0.3855, 0.6442]], "relaxed_in": "r²SCAN+rVV10", "starting_structure": "a calculated one from the Alexandria database"}, "ground_state": {"method": "r²SCAN+rVV10", "program": "dft", "energy_above_hull_meV_per_atom": 32, "magnetic_order": "none"}, "notes_on_the_results": {"notes": ["Where the asymmetry is near 1, Vzz's sign and axis say little."]}, "run_times": {"this_property": ["r²SCAN+rVV10 single point with electric field gradients (18 atoms, 108 k-points): 46 s on 4 vCPUs (Intel Xeon)."]}}